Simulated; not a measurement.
{"what": "The passage of one Ag atom through monolayer GaSe with no defect.", "series": ["Metals through monolayer GaSe with no defect (the metal changes)", "Ag through openings in monolayer GaSe (the opening changes)", "Ag through sheets with no defect (the sheet changes)"], "method": "Plane-wave PAW DFT in our DFT code, with a smooth cutoff about 450 eV, Gaussian smearing of 0.01 eV, a dipole correction and a search for lower electronic states at each minimum and top. Structures, and every value that names no other method, are from r²SCAN+rVV10 on Γ alone, at its own lattice constant. The values of HSE06+rVV10, rev-vdW-DF2, RPBE are single points at those structures, and not their own minima or saddles. HSE06's rVV10 has our DFT code's own fitted damping. RPBE has no dispersion. Each value under energies includes the change that r²SCAN+rVV10 gave on a Γ-centred 3×3 k-mesh. The periodic cell is neutral, with one guest, and the sheet free-standing, with no substrate, metal film or field. Energies are static, with no zero-point or thermal terms, and with collinear spin and no spin–orbit coupling.", "search": "The learned potential PET-MAD-S 1.6 proposed the structures: it dropped the atom on up to ten spots of each face (or of one, where they're alike) and put it at 16 random places in the sheet, all within 2.8 Å of the cell's middle, and relaxed 8 ways through, of which 1 had its minima relaxed in DFT. The minima and tops given here were then relaxed in r²SCAN+rVV10, with every atom free and the cell fixed, the tops by a climbing elastic band. The atom was also dropped on any of the usual sites that those lacked in r²SCAN+rVV10 itself. The path is the lowest over all those hops, which may be joined through copies by symmetry. Hops that looked far lower than the highest weren't climbed. No path was tried on which the atom stays behind in place of one of the sheet's, so a lower route may exist. The landings and the path were chosen on the coarser k-mesh. In choosing the deepest minimum, one more within 0.15 eV of the lowest was also compared on the finer one.", "lab_check": "The barriers are unchecked, as we found no measured one for a metal's passage through a known opening. Against related measurements, mostly on supported sheets or bulk crystals, r²SCAN+rVV10 missed two of our marks. Taking a top under the free atom's energy plus 0.3 eV as passable, it gave 4 of 5 reported outcomes (3 of them inferred with DFT's help), but not the only one that was blocked, Au at bilayer silica. For K on graphene it gave a binding 46% (0.46 eV) stronger, and a height just over 7% lower, than those on graphite, against marks of 25% and 7%. It met our marks on 6 bond lengths in graphene's holes (1.2% off on average; 4 are EXAFS fits of N-doped carbon powders) and on adatoms' sites and magnetism (5 of 6 right, but not Co's site).", "known_errors": "The search can miss a lower path or minimum. A second one, with other random starts and twice the effort, moved 5 of 58 random cases' barriers by over 0.1 eV: one down by 0.4 eV (53%), and four up by 8 to 14%. Another learned potential led DFT to a barrier over 0.1 eV lower in 2 of 27 (by 4 to 5%), and to such a deeper minimum in 1 of 28 (by 7% of its binding). Cells about twice as large moved 10 barriers by 0.05 eV on average (1.5% of their mean, but 45% of the smallest), and their binding energies by up to 7%, though the cases that depend most on the k-mesh weren't among them. In 4 cases VASP, on the same structures, differed by up to 0.02 eV in the barrier (at most 8%) and up to 0.13 eV in the binding energy (29% of that one).", "definitions": "A minimum counts if the guest has pulled none of the sheet's atoms from its place, or else only where no other was found. A landing is the lowest such one that an atom dropped from that side relaxed into, which can lie within the sheet, or at which the proposed paths stopped at over 2.9 Å from the middle on that side, if the way from there has the same top. A barrier is the path's top over that landing, so it leaves out the energy to get away again afterwards. The binding energy is the free atom's and the empty sheet's, less that of the deepest minimum that counts, which needn't lie on the path. A height is over the sheet's middle plane, as that lies about the atom. The solid metal is fcc Ag. An atom is out of its place if it has lost over half of its bonds or, except at a landing, if the guest has taken its site. Such exchanges weren't searched for, and can lie much deeper.", "empty_sheet": {"cell": "Ga32Se32", "unstrained_lattice_constant_A": 3.751, "faces_are_alike": true, "widest_straight_channel_radius_to_the_nuclei_A": 2.17, "cell_moment_muB": {"r²SCAN+rVV10": 0.0, "HSE06+rVV10": 0.0, "rev-vdW-DF2": 0.0, "RPBE": 0.0}, "highest_filled_and_lowest_empty_level_from_the_upper_vacuum_eV": {"r²SCAN+rVV10": [-6.15, -3.47], "HSE06+rVV10": [-6.45, -3.37]}}, "free_atom_moment_muB": {"r²SCAN+rVV10": 1.0, "HSE06+rVV10": 1.0, "rev-vdW-DF2": 1.0, "RPBE": 1.0}, "energies": {"barrier_from_above_eV": {"r²SCAN+rVV10": 1.2, "HSE06+rVV10": 1.32, "rev-vdW-DF2": 1.36, "RPBE": 1.68}, "binding_energy_eV": {"r²SCAN+rVV10": 0.64, "HSE06+rVV10": 0.53, "rev-vdW-DF2": 0.6, "RPBE": 0.05}, "top_over_the_free_atom_eV": {"r²SCAN+rVV10": 0.56, "HSE06+rVV10": 0.79, "rev-vdW-DF2": 0.76, "RPBE": 1.62}, "deepest_minimum_over_the_solid_metal_eV": {"r²SCAN+rVV10": 2.53}, "top_over_the_solid_metal_eV": {"r²SCAN+rVV10": 3.72}}, "agreement": {"barrier_from_above": "The 4 functionals span 0.48 eV (40% of r²SCAN+rVV10's value), and agree on the sign.", "binding_energy": "The 4 functionals span 0.59 eV (92% of r²SCAN+rVV10's value), and agree on the sign.", "top_over_the_free_atom": "The 4 functionals span 1.06 eV (189% of r²SCAN+rVV10's value), and agree on the sign."}, "rates": {"about": "log₁₀ of the passages a second of an atom at the upper landing, by Arrhenius's law with an assumed, and not calculated, attempt frequency of 10¹³ per second. It leaves out getting away on the far side, and the atom's leaving by easier ways.", "at_100_C": {"r²SCAN+rVV10": -3.2, "HSE06+rVV10": -4.8, "rev-vdW-DF2": -5.4, "RPBE": -9.7, "spread_in_decades": 6.5}, "at_400_C": {"r²SCAN+rVV10": 4.0, "HSE06+rVV10": 3.1, "rev-vdW-DF2": 2.8, "RPBE": 0.4, "spread_in_decades": 3.6}}, "landing_from_above": {"height_A": 4.27, "nearest_neighbours_A": {"Se": [2.86, 2.86, 2.86]}, "guest_hirshfeld_moment_muB": 0.47, "guest_bader_charge_e": 0.15, "largest_move_of_a_sheet_atom_A": 0.03, "cell_moment_muB": {"r²SCAN+rVV10": 1.0, "HSE06+rVV10": 1.0, "rev-vdW-DF2": 1.0, "RPBE": 1.0}, "highest_filled_and_lowest_empty_level_from_the_upper_vacuum_eV": {"r²SCAN+rVV10": [-4.23, -3.78], "HSE06+rVV10": [-4.22, -3.61]}}, "top_of_the_path": {"height_A": 1.54, "nearest_neighbours_A": {"Ga": [2.48, 2.49, 2.6], "Se": [2.54, 2.64, 2.72]}, "guest_hirshfeld_moment_muB": 0.13, "guest_bader_charge_e": 0.01, "sheet_bonds_opened": ["Ga–Se from 2.46 to 3.29 Å", "Ga–Se from 2.46 to 3.61 Å"], "largest_move_of_a_sheet_atom_A": 0.78, "cell_moment_muB": {"r²SCAN+rVV10": 1.0, "HSE06+rVV10": 1.0, "rev-vdW-DF2": 1.0, "RPBE": 1.0}, "highest_filled_and_lowest_empty_level_from_the_upper_vacuum_eV": {"r²SCAN+rVV10": [-4.57, -4.17], "HSE06+rVV10": [-4.71, -4.05]}, "energy_of_bending_the_sheet_alone_eV": 2.42}, "path": {"about": "From above to below, in r²SCAN+rVV10, without the finer mesh. Energies count from the landing from above, and the images' include the smearing's entropy.", "steps": [{"minimum_eV": 0.0, "height_A": 4.27, "nearest_neighbours_A": {"Se": [2.86, 2.86, 2.86]}}, {"hop": "climbed", "top_eV": 1.25, "images_height_A": [4.27, 3.92, 1.54, 1.6, 1.54, 0.13, -0.13, 0.05, 0.31], "images_eV": [0.0, 0.66, 0.65, 1.11, 1.25, 0.25, 0.35, 0.53, 0.17], "images_cell_moment_muB": [1.0, 1.0, 1.0, 1.0, 1.0, 1.0, 1.0, 1.0, 1.0], "its_dips_relaxed": [{"minimum_eV": 0.17, "height_A": 0.31, "nearest_neighbours_A": {"Ga": [2.49, 2.54, 2.83, 2.83], "Se": [2.55]}}]}, {"minimum_eV": 0.17, "height_A": 0.31, "nearest_neighbours_A": {"Ga": [2.48, 2.53, 2.82, 2.82], "Se": [2.55]}}, {"hop": "climbed", "top_eV": 1.25, "images_height_A": [0.31, -0.39, -0.41, -1.68, -1.55, -0.5, -3.04, -4.07, -4.27], "images_eV": [0.17, 0.26, 0.3, 1.22, 1.25, 0.21, 0.49, 0.48, 0.0], "images_cell_moment_muB": [1.0, 1.0, 1.0, 1.0, 1.0, 1.0, 1.0, 1.0, 1.0], "its_dips_relaxed": [{"minimum_eV": 0.17, "height_A": -0.31, "nearest_neighbours_A": {"Ga": [2.48, 2.53, 2.82, 2.83], "Se": [2.55]}}]}, {"minimum_eV": 0.0, "height_A": -4.27, "nearest_neighbours_A": {"Se": [2.86, 2.86, 2.86]}}]}, "structures": {"about": "Cartesian positions in Å, from r²SCAN+rVV10, of the guest and of 24 of the sheet's atoms about its way.", "cell": [[15.003, 0.0, 0.0], [-7.501, 12.993, 0.0], [0.0, 0.0, 19.0]], "empty": ["Ga 0.00 2.17 1.22", "Ga 0.00 2.17 -1.22", "Se 1.88 1.08 2.37", "Se 1.88 1.08 -2.37", "Se 0.00 4.33 2.37", "Se 0.00 4.33 -2.37", "Ga 1.88 -1.08 1.22", "Ga 1.88 -1.08 -1.22", "Se 3.75 -2.17 2.37", "Se 3.75 -2.17 -2.37", "Ga 3.75 2.17 1.22", "Ga 3.75 2.17 -1.22", "Se -3.75 -2.17 2.37", "Se -3.75 -2.17 -2.37", "Ga -3.75 2.17 1.22", "Ga -3.75 2.17 -1.22", "Se -1.88 1.08 2.37", "Se -1.88 1.08 -2.37", "Ga 0.00 -4.33 1.22", "Ga 0.00 -4.33 -1.22", "Ga -1.88 -1.08 1.22", "Ga -1.88 -1.08 -1.22", "Se 0.00 -2.17 2.37", "Se 0.00 -2.17 -2.37"], "landing_from_above": ["Ag 0.00 0.00 4.28", "Ga 0.00 2.17 1.23", "Ga 0.00 2.16 -1.21", "Se 1.87 1.08 2.41", "Se 1.88 1.08 -2.36", "Se 0.00 4.33 2.38", "Se 0.00 4.33 -2.37", "Ga 1.88 -1.08 1.23", "Ga 1.87 -1.08 -1.21", "Se 3.75 -2.17 2.38", "Se 3.75 -2.16 -2.37", "Ga 3.77 2.18 1.21", "Ga 3.77 2.17 -1.23", "Se -3.75 -2.17 2.38", "Se -3.75 -2.16 -2.37", "Ga -3.77 2.18 1.21", "Ga -3.77 2.17 -1.22", "Se -1.87 1.08 2.40", "Se -1.88 1.08 -2.36", "Ga 0.00 -4.35 1.21", "Ga 0.00 -4.35 -1.23", "Ga -1.88 -1.09 1.23", "Ga -1.87 -1.08 -1.21", "Se 0.00 -2.16 2.40", "Se 0.00 -2.17 -2.36"], "top_of_the_path": ["Ag 0.25 -0.11 1.61", "Ga -0.21 2.28 1.05", "Ga -0.09 2.26 -1.37", "Se 2.32 1.05 2.76", "Se 1.85 1.15 -2.37", "Se 0.00 4.27 2.37", "Se -0.01 4.42 -2.54", "Ga 2.59 -0.79 1.17", "Ga 1.96 -0.97 -1.18", "Se 3.87 -2.28 2.49", "Se 3.75 -2.15 -2.41", "Ga 3.81 2.19 1.26", "Ga 3.74 2.20 -1.18", "Se -3.94 -2.25 2.46", "Se -3.74 -2.18 -2.37", "Ga -3.82 2.18 1.14", "Ga -3.79 2.16 -1.29", "Se -2.04 1.12 2.43", "Se -1.93 1.01 -2.38", "Ga -0.03 -4.31 1.30", "Ga 0.01 -4.32 -1.13", "Ga -2.07 -1.24 1.34", "Ga -1.92 -1.10 -1.10", "Se -0.28 -2.36 2.68", "Se 0.04 -2.11 -2.19"]}, "run_times": ["relaxation with r²SCAN+rVV10 in our DFT code (4 atoms): 10 s on 8 vCPUs (AMD EPYC).", "starting structures, relaxed by the learned potential PET-MAD-S 1.6 (64 atoms): 26 s on 4 vCPUs (AMD EPYC).", "r²SCAN+rVV10 relaxations in our DFT code, with searches for lower electronic states, 12 runs (64 to 65 atoms): 45 to 259 s each on 16 vCPUs (AMD EPYC).", "a search for resting places and paths, by the learned potential PET-MAD-S 1.6 (65 atoms): 467 s on 8 vCPUs (Intel Xeon).", "r²SCAN+rVV10 climbing elastic band in our DFT code, with a search for lower electronic states at its top, 2 runs (65 atoms): 1,718 to 2,279 s each on 16 vCPUs (AMD EPYC, Intel Xeon).", "single points in our DFT code, with searches for lower electronic states, by r²SCAN+rVV10, rev-vdW-DF2, RPBE, 5 runs (1 to 65 atoms): 30 to 873 s each on 16 vCPUs (AMD EPYC, Intel Xeon Platinum 8488C).", "HSE06+rVV10 single point in our DFT code, started from r²SCAN+rVV10's, with searches for lower electronic states, 3 runs (64 to 65 atoms): 24 to 38 s each on one H200.", "single points in our DFT code, with searches for lower electronic states, by r²SCAN+rVV10 (64 atoms): 54 s on 16 vCPUs (AMD EPYC).", "HSE06+rVV10 single point in our DFT code, started from r²SCAN+rVV10's, with searches for lower electronic states (1 atoms): 14 s on one H100.", "r²SCAN+rVV10 relaxation of the solid metal in our DFT code (1 atoms): 7 s on 8 vCPUs (AMD EPYC)."]}